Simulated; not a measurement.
{"formula": "K3Dy2YTe6", "space_group": "C2/m", "property": "vacancy", "of": {"defect": "Y vacancy", "charge": 0}, "method": {"name": "r²SCAN+rVV10 supercell, relaxed in a fixed cell", "program": "our DFT code", "known_error": "In 25 pure metals the vacancy's energy was 0.3 eV from the measured one on average and up to 1.1 eV off, and five vacancies other than O's in compounds with a gap were 0.2 to 1.1 eV too low; no alloy or metallic compound was checked, and of magnetic compounds only two oxides, whose O vacancies were 0.3 and 0.9 eV too high."}, "notes": ["It is in a supercell of 60 atoms that repeats every 13.1 Å.", "The 4f electrons of Dy are held in the core, so a vacancy's electrons or holes can't change their number here. If they do in the real crystal, the vacancy takes less energy.", "In the compound the chemical potential of Y is at most its element's, and wherever it is lower, the vacancy costs less by as much.", "This functional tends to spread holes that may really be localised, with a distortion and a deep level, and no starting structure was made to localise a single one.", "Only the neutral defect was calculated, though in a crystal with a gap a charged one may cost less.", "The values leave out spin–orbit coupling.", "The remaining notes are on the crystal's structure and ground state.", "Dy is calculated as trivalent, with its 4f electrons held in the core, so their moment and levels are left out. Its PAW file is pslibrary's, regenerated with an added f projector that was set by agreement with VASP.", "The gap in r²SCAN+rVV10 is typically 20 to 30% too narrow, by our tests.", "With spin–orbit coupling a gap in r²SCAN+rVV10 is usually too narrow, so it needn't be nearer the real one than the gap without.", "The ground state's values with spin–orbit coupling are our DFT code's without it, plus the changes that VASP finds in r²SCAN, since our DFT code can't add it with our PAW files that hold 4f electrons in the core."], "caution": "The crystal's structure or ground state is in some doubt; see the notes after the results.", "values": {"formation_energy_with_its_atom_put_in_its_element_eV": 7.45, "the_same_with_no_atom_moved_eV": 7.72, "element_as": "hcp Y (space group P6_3/mmc, ferromagnetic in r²SCAN+rVV10, unlike the real metal; the moments lower that metal by about 40 meV per Y atom)", "change_of_net_moment_without_4f_moments_muB": null}, "structure": {"cell": {"a": 7.717, "b": 13.366, "c": 8.498, "beta": 107.62}, "sites": [["K", "2a", 0, 0, 0], ["K", "4g", 0, 0.3335, 0], ["Dy", "4h", 0, 0.1667, 0.5], ["Y", "2d", 0, 0.5, 0.5], ["Te", "4i", 0.2365, 0, 0.7115], ["Te", "8j", 0.2375, 0.333, 0.7116]], "relaxed_in": "r²SCAN+rVV10", "starting_structure": "a calculated one from the Alexandria database"}, "ground_state": {"method": "r²SCAN+rVV10", "program": "our DFT code", "energy_above_hull_meV_per_atom": 0, "magnetic_order_without_4f_moments": "none"}, "notes_on_the_results": {"notes": ["Relaxing moves the nearest atoms: 6 Te by between 0.67 Å inwards and 0.23 Å outwards. The only distance that shortens by 0.4 Å or more, to under 3.6 Å, is Te–Te, from 4.29 to 2.81 Å.", "It has no moment in this cell, where both spins share an odd number of electrons equally, though a lone vacancy would have at least one unpaired. The crystal's gap in r²SCAN+rVV10 is 1.56 eV, and the vacancy leaves 2.0 empty states in it, about 0.9 eV above the valence band, and 1.0 holes in the valence band or near it.", "A learned potential (PET-OMat) gave DFT its first guess. It also pushed the atoms around this vacancy to look for other minima, and the lowest that it reached in that way led DFT to the form that counts. Such a search can miss a still lower one. Five further starting structures for DFT had a new bond between two of the vacancy's anions, or one anion moved into the empty site. Those gave no clearly lower form. Also relaxed: the same site from its first guess, 0.09 eV higher (its largest move is K's 0.07 Å).", "The remaining notes are on the crystal's structure and ground state.", "The ground state's band edges weren't searched for again with spin–orbit coupling, so its gap with that may be too wide."]}, "run_times": {"this_property": ["The learned potential PET-OMat, relaxations of a supercell with a vacancy (59 atoms, 1 defect position): 34 s on 16 vCPUs (AMD EPYC).", "Our DFT code, r²SCAN+rVV10 relaxation in a fixed cell, 11 runs (4 k-points): from 23 s (60 atoms, 5 steps) to 2.5 min (59 atoms, 17 steps) on 16 vCPUs, summing to 12 min.", "Our DFT code, r²SCAN+rVV10 single point, 23 runs (59 atoms): from 24 s (8 k-points) to 3.1 min (4 k-points, spin-polarised) on 16 vCPUs, summing to 21 min.", "Our DFT code, r²SCAN+rVV10 single point, 2 runs (12 atoms): 17 s (20 k-points) and 25 s (40 k-points) on 4 vCPUs (Intel Xeon).", "Together these used 9.0 vCPU-hours.", "Its runs, timed or not, include those on the perfect crystal, but not any shared ones behind its element's energy."]}}